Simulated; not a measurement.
{"material": "Mo(110) on SiO₂(111) (α-cristobalite structure)", "family": "metal films on oxides and halides", "design": {"metal": "Mo(110)", "substrate": "cristobalite-SiO2(111)"}, "interface": "Mo(110) on SiO₂(111) (α-cristobalite structure)", "metal_structure": "bcc", "model": "A clean film on a clean face, at 0 K. It is strained to a common cell with at least six of its atoms to a layer, and never to a smaller one or a multiple of that, even where the two lattices match, so it usually meets the face at many different sites. The work of adhesion is the work to part them, or twice the metal's surface energy if that is less. The contact angle follows from it by the Young–Dupré equation.", "method": "r²SCAN+rVV10 with PAW, in the DFT code. The learned potential PET-MAD searched for the face's reconstruction and the film's placing, and DFT relaxed the lowest that it found, with the ceramic's lower half held and the film's outer layers rigid. There is no dipole correction. The film was laid on two reconstructions. The first is from a search of the face's smallest cell, and the second is the lowest that fits this cell from further searches, of larger cells too. The work is counted from the more stable interface, which is the first, to the lower of the two bare slabs and of the two free films. The structures, the distances and the work before the sides relax are that interface's. Each material's crystal, the ceramic's surface energy and the metal's were calculated once beforehand, and aren't among this design's timed runs. The crystals are from the DFT code, and a surface energy whose method isn't given above is from the DFT code.", "check_against_measurements": {"summary": "The work of adhesion was compared with published wetting, mostly read at second hand (Harding 1970, Ogino 1973, Li 1992, Gladkikh 2015, and others). Nearly all is of liquid drops, whose works were divided by 0.78, the median ratio of the liquids' measured tensions to the calculated surface energies. On 46 pairs, changes were 0.73 J/m² off, against 0.84 for predicting none, but changes of substrate alone were no better than predicting none, and Fe, Co and Ni on silica came out about 1 J/m² too low. So the least change is supported only for a change of metal. A single contact angle, fitted to all pairs, does better, at 0.60. Pairs that reacted in the laboratory were left out, though some are allowed here, such as Ti on MgO. The angle was not scored, and the height and the barrier are unchecked. Three pairs that were found later, on Y₂O₃ and BaTiO₃, were missed by 0.4 to 0.6 J/m², and leave those figures nearly as they are. Only 16 of the listed crystals were compared, so the rest are unchecked, as are films of Sb, Bi and compounds.", "properties": {"work of adhesion": {"bar": "missed, with an error in a change of 0.73 J/m² where at most 0.45 was allowed, and 73% of signs right where 80% were needed", "least_change_taken_as_resolved": "0.8 J/m²"}}, "failed": {"a work of adhesion's change between two substrates": "an error in a change of 0.68 J/m², against a bar of 0.45 and 0.60 for predicting no change"}}, "caution": "Some of these results are doubtful; see the notes after them.", "work_of_adhesion_J_per_m2": 0.76, "work_to_part_J_per_m2": 0.76, "work_to_part_before_sides_relax_J_per_m2": 3.53, "work_to_part_by_PET_MAD_J_per_m2": null, "given_back_as_sides_relax_J_per_m2": null, "contact_angle_degrees": 141, "metal_surface_energy_J_per_m2": 3.37, "ceramic_surface_energy_mean_of_both_faces_J_per_m2": null, "first_layer_above_highest_ceramic_atom_angstrom": 1.37, "first_layer_to_nearest_ceramic_atom": {"Mo–Si": {"least_angstrom": 2.46, "mean_angstrom": 3.18, "film_atoms": 15, "film_atoms_near_the_least": 4, "near_means_within_angstrom": 0.35}, "Mo–O": {"least_angstrom": 2.11, "mean_angstrom": 2.75, "film_atoms": 15, "film_atoms_near_the_least": 9, "near_means_within_angstrom": 0.35}}, "in_the_top_angstrom_of_a_cell_of_the_bare_face": "3 O and 1 Si, for the reconstruction under the film", "area_angstrom2": 105.0, "film_principal_strains": [0.0361, -0.0328], "angle_as_laid_between_film_shortest_in_plane_bond_and_face_shortest_repeat_degrees": 47.6, "k_mesh": [3, 2, 1], "electron_barrier_with_HSE06_edges_eV": 3.91, "ceramic_HSE06_gap_on_its_mesh_eV": 7.63, "barrier_range_over_the_middle_atoms_eV": 0.7, "barrier_definition": "The bulk's HSE06 conduction edge, lined up on the electrostatic potential at the slab's middle atoms, less the slab's r²SCAN+rVV10 Fermi level. The range is the span of those atoms' line-ups. That span is between single sites of a thin, relaxed slab, and isn't the mean's error. In 173 test designs the innermost atoms alone moved the mean by at most about 0.25 eV.", "crystals": ["SiO₂ is indexed in P41212, with a = 4.897 Å, c = 6.746 Å, as DFT relaxed it. It started from the Crystallography Open Database's entry 9009686, which PET-MAD relaxed first."], "structure_relaxed_by_PET_MAD": {"cell_angstrom": [[3.463, 7.583, 0.0], [-10.388, 7.583, 0.0], [0.0, 0.0, 31.334]], "elements": ["Si", "Si", "O", "O", "O", "O", "O", "O", "Si", "Si", "O", "O", "O", "O", "O", "O", "Si", "Si", "O", "O", "Si", "Si", "O", "O", "Si", "Si", "O", "O", "O", "O", "O", "O", "Si", "Si", "O", "O", "O", "O", "O", "O", "Si", "Si", "O", "O", "Si", "Si", "O", "O", "Si", "Si", "O", "O", "O", "O", "O", "O", "Si", "Si", "O", "O", "O", "O", "O", "O", "Si", "Si", "O", "O", "Si", "Si", "O", "O", "Si", "Si", "O", "O", "O", "O", "O", "O", "Si", "Si", "O", "O", "O", "O", "O", "O", "Si", "Si", "O", "O", "Si", "Si", "O", "O", "Mo", "Mo", "Mo", "Mo", "Mo", "Mo", "Mo", "Mo", "Mo", "Mo", "Mo", "Mo", "Mo", "Mo", "Mo", "Mo", "Mo", "Mo", "Mo", "Mo", "Mo", "Mo", "Mo", "Mo", "Mo", "Mo", "Mo", "Mo", "Mo", "Mo", "Mo", "Mo", "Mo", "Mo", "Mo", "Mo", "Mo", "Mo", "Mo", "Mo", "Mo", "Mo", "Mo", "Mo", "Mo", "Mo", "Mo", "Mo", "Mo", "Mo", "Mo", "Mo", "Mo", "Mo", "Mo", "Mo", "Mo", "Mo", "Mo", "Mo"], "positions_angstrom": [[-5.518, 10.136, 6.587], [-2.056, 2.553, 6.587], [-5.874, 11.367, 5.529], [-2.411, 3.784, 5.529], [-0.776, 6.009, 5.5], [-7.701, 6.009, 5.5], [-4.474, 8.885, 6.311], [-1.011, 1.303, 6.311], [-5.589, 12.96, 5.773], [-2.127, 5.378, 5.773], [-6.952, 9.458, 6.882], [-0.026, 9.458, 6.882], [-1.386, 3.483, 7.754], [-4.848, 11.066, 7.754], [-6.877, 13.843, 6.253], [-3.414, 6.26, 6.253], [3.191, 7.64, 7.12], [-3.734, 7.64, 7.12], [1.288, 3.142, 7.768], [-2.175, 10.724, 7.768], [-8.193, 9.394, 7.914], [-1.268, 9.394, 7.914], [-9.209, 8.147, 7.672], [-2.284, 8.147, 7.672], [0.019, 3.789, 8.517], [-3.444, 11.372, 8.517], [0.3, 5.366, 8.651], [-6.625, 5.366, 8.651], [2.214, 7.22, 8.347], [-4.711, 7.22, 8.347], [-7.479, 9.394, 9.36], [-0.554, 9.394, 9.36], [1.39, 6.3, 9.413], [-5.535, 6.3, 9.413], [-0.203, 3.077, 9.958], [-3.666, 10.66, 9.958], [2.387, 5.367, 10.265], [-4.538, 5.367, 10.265], [0.516, 7.231, 10.412], [-6.409, 7.231, 10.412], [-6.932, 8.723, 10.718], [-0.007, 8.723, 10.718], [-5.673, 12.137, 10.861], [-2.21, 4.555, 10.861], [-1.303, 3.244, 11.119], [-4.766, 10.826, 11.119], [-5.673, 9.515, 11.377], [-2.21, 1.932, 11.377], [-6.925, 12.921, 11.508], [-3.463, 5.339, 11.508], [-2.923, 6.798, 11.889], [-6.359, 14.383, 11.844], [-8.116, 8.768, 11.791], [-1.166, 8.722, 11.812], [-0.421, 3.47, 12.469], [-3.911, 11.001, 12.495], [-8.938, 7.782, 12.758], [-1.971, 7.731, 12.787], [-7.636, 12.352, 12.863], [-4.28, 4.738, 12.771], [-0.958, 6.876, 13.696], [-7.906, 7.033, 13.728], [0.387, 1.098, 13.558], [-2.945, 8.685, 13.632], [-0.011, 2.634, 13.771], [-3.455, 10.194, 13.803], [1.127, 5.949, 14.774], [-5.81, 6.098, 14.657], [2.088, 4.743, 14.36], [-4.915, 4.834, 14.27], [1.236, 3.356, 14.517], [-2.291, 11.043, 14.546], [-0.336, 6.708, 15.207], [-7.26, 6.818, 15.218], [-6.318, 8.088, 15.99], [0.571, 8.09, 15.758], [-1.373, 2.502, 14.655], [-4.792, 9.965, 14.715], [-7.022, 12.263, 15.403], [-3.574, 4.833, 15.199], [-5.19, 9.221, 16.079], [-1.875, 1.703, 15.952], [-0.978, 5.221, 15.939], [-4.386, 12.901, 15.854], [-3.858, 8.669, 16.903], [-0.577, 1.23, 16.862], [-5.617, 10.609, 16.959], [-2.459, 3.023, 16.814], [-5.751, 12.221, 16.37], [-2.442, 4.634, 16.284], [-8.698, 7.634, 15.994], [-1.734, 7.492, 15.964], [-2.205, 8.375, 17.19], [-5.849, 16.157, 17.109], [-3.067, 5.188, 17.746], [-6.044, 12.934, 17.847], [3.537, 11.61, 19.262], [2.375, 9.022, 19.197], [4.594, 14.126, 19.307], [1.626, 13.744, 19.15], [0.574, 11.06, 19.072], [2.768, 16.163, 19.194], [-0.308, 15.73, 19.217], [-1.33, 13.129, 19.132], [-2.468, 10.665, 19.227], [-2.097, 17.647, 19.194], [-3.198, 15.135, 19.219], [-4.264, 12.61, 19.207], [-3.935, 19.668, 19.227], [-5.077, 17.186, 19.218], [-6.205, 14.608, 19.276], [4.971, 11.847, 21.407], [3.828, 9.328, 21.375], [2.682, 6.798, 21.376], [3.144, 13.896, 21.38], [1.979, 11.346, 21.311], [0.851, 8.843, 21.38], [1.293, 15.916, 21.353], [0.149, 13.38, 21.3], [-0.999, 10.862, 21.32], [-0.539, 17.941, 21.349], [-1.722, 15.391, 21.356], [-2.849, 12.883, 21.389], [-2.397, 19.922, 21.36], [-3.532, 17.426, 21.396], [-4.705, 14.892, 21.352], [3.487, 11.608, 23.611], [2.332, 9.081, 23.611], [4.641, 14.136, 23.611], [1.64, 13.63, 23.611], [0.486, 11.103, 23.611], [2.794, 16.158, 23.611], [-0.207, 15.652, 23.611], [-1.361, 13.125, 23.611], [-2.515, 10.597, 23.611], [-2.054, 17.674, 23.611], [-3.208, 15.147, 23.611], [-4.362, 12.619, 23.611], [-3.9, 19.696, 23.611], [-5.054, 17.169, 23.611], [-6.209, 14.641, 23.611], [4.987, 11.861, 25.834], [3.833, 9.334, 25.834], [2.679, 6.806, 25.834], [3.14, 13.883, 25.834], [1.986, 11.356, 25.834], [0.832, 8.828, 25.834], [1.294, 15.905, 25.834], [0.14, 13.378, 25.834], [-1.015, 10.85, 25.834], [-0.553, 17.927, 25.834], [-1.707, 15.4, 25.834], [-2.861, 12.872, 25.834], [-2.4, 19.949, 25.834], [-3.554, 17.422, 25.834], [-4.708, 14.894, 25.834]]}, "structure_relaxed_by_DFT": {"cell_angstrom": [[3.463, 7.583, 0.0], [-10.388, 7.583, 0.0], [0.0, 0.0, 31.334]], "elements": ["Si", "Si", "O", "O", "O", "O", "O", "O", "Si", "Si", "O", "O", "O", "O", "O", "O", "Si", "Si", "O", "O", "Si", "Si", "O", "O", "Si", "Si", "O", "O", "O", "O", "O", "O", "Si", "Si", "O", "O", "O", "O", "O", "O", "Si", "Si", "O", "O", "Si", "Si", "O", "O", "Si", "Si", "O", "O", "O", "O", "O", "O", "Si", "Si", "O", "O", "O", "O", "O", "O", "Si", "Si", "O", "O", "Si", "Si", "O", "O", "Si", "Si", "O", "O", "O", "O", "O", "O", "Si", "Si", "O", "O", "O", "O", "O", "O", "Si", "Si", "O", "O", "Si", "Si", "O", "O", "Mo", "Mo", "Mo", "Mo", "Mo", "Mo", "Mo", "Mo", "Mo", "Mo", "Mo", "Mo", "Mo", "Mo", "Mo", "Mo", "Mo", "Mo", "Mo", "Mo", "Mo", "Mo", "Mo", "Mo", "Mo", "Mo", "Mo", "Mo", "Mo", "Mo", "Mo", "Mo", "Mo", "Mo", "Mo", "Mo", "Mo", "Mo", "Mo", "Mo", "Mo", "Mo", "Mo", "Mo", "Mo", "Mo", "Mo", "Mo", "Mo", "Mo", "Mo", "Mo", "Mo", "Mo", "Mo", "Mo", "Mo", "Mo", "Mo", "Mo"], "positions_angstrom": [[-5.518, 10.136, 6.587], [-2.056, 2.553, 6.587], [-5.874, 11.367, 5.529], [-2.411, 3.784, 5.529], [-0.776, 6.009, 5.5], [-7.701, 6.009, 5.5], [-4.474, 8.885, 6.311], [-1.011, 1.303, 6.311], [-5.589, 12.96, 5.773], [-2.127, 5.378, 5.773], [-6.952, 9.458, 6.882], [-0.026, 9.458, 6.882], [-1.386, 3.483, 7.754], [-4.848, 11.066, 7.754], [-6.877, 13.843, 6.253], [-3.414, 6.26, 6.253], [3.191, 7.64, 7.12], [-3.734, 7.64, 7.12], [1.288, 3.142, 7.768], [-2.175, 10.724, 7.768], [-8.193, 9.394, 7.914], [-1.268, 9.394, 7.914], [-9.209, 8.147, 7.672], [-2.284, 8.147, 7.672], [0.019, 3.789, 8.517], [-3.444, 11.372, 8.517], [0.3, 5.366, 8.651], [-6.625, 5.366, 8.651], [2.214, 7.22, 8.347], [-4.711, 7.22, 8.347], [-7.479, 9.394, 9.36], [-0.554, 9.394, 9.36], [1.39, 6.3, 9.413], [-5.535, 6.3, 9.413], [-0.203, 3.077, 9.958], [-3.666, 10.66, 9.958], [2.387, 5.367, 10.265], [-4.538, 5.367, 10.265], [0.516, 7.231, 10.412], [-6.409, 7.231, 10.412], [-6.932, 8.723, 10.718], [-0.007, 8.723, 10.718], [-5.673, 12.137, 10.861], [-2.21, 4.555, 10.861], [-1.303, 3.244, 11.119], [-4.766, 10.826, 11.119], [-5.673, 9.515, 11.377], [-2.21, 1.932, 11.377], [-6.925, 12.921, 11.508], [-3.463, 5.339, 11.508], [-2.94, 6.811, 11.854], [-6.368, 14.39, 11.823], [-8.12, 8.769, 11.785], [-1.176, 8.731, 11.796], [-0.401, 3.477, 12.449], [-3.904, 11.004, 12.488], [-8.946, 7.78, 12.75], [-1.974, 7.723, 12.762], [-7.628, 12.341, 12.855], [-4.272, 4.727, 12.763], [-0.952, 6.838, 13.628], [-7.919, 7.019, 13.71], [0.373, 1.096, 13.544], [-2.945, 8.677, 13.609], [-0.009, 2.638, 13.758], [-3.446, 10.186, 13.793], [1.125, 5.935, 14.755], [-5.821, 6.093, 14.628], [2.091, 4.731, 14.354], [-4.92, 4.83, 14.26], [1.249, 3.339, 14.501], [-2.28, 11.029, 14.535], [-0.348, 6.705, 15.159], [-7.273, 6.808, 15.21], [-6.305, 8.074, 15.97], [0.566, 8.102, 15.668], [-1.38, 2.535, 14.621], [-4.776, 9.953, 14.706], [-7.02, 12.248, 15.392], [-3.588, 4.843, 15.192], [-5.163, 9.192, 16.067], [-1.882, 1.707, 15.906], [-0.991, 5.227, 15.913], [-4.379, 12.877, 15.838], [-3.829, 8.624, 16.881], [-0.581, 1.23, 16.793], [-5.588, 10.592, 16.931], [-2.461, 3.023, 16.778], [-5.74, 12.193, 16.344], [-2.446, 4.628, 16.26], [-8.696, 7.608, 15.98], [-1.746, 7.5, 15.864], [-2.154, 8.326, 17.153], [-5.842, 16.18, 17.073], [-3.075, 5.175, 17.73], [-6.05, 12.933, 17.813], [3.521, 11.611, 19.238], [2.366, 9.027, 19.163], [4.586, 14.131, 19.258], [1.634, 13.756, 19.121], [0.558, 11.061, 19.048], [2.719, 16.186, 19.178], [-0.32, 15.759, 19.192], [-1.339, 13.134, 19.127], [-2.491, 10.655, 19.182], [-2.094, 17.674, 19.182], [-3.21, 15.132, 19.212], [-4.288, 12.611, 19.186], [-3.932, 19.682, 19.205], [-5.084, 17.184, 19.191], [-6.209, 14.614, 19.234], [4.95, 11.845, 21.36], [3.817, 9.324, 21.345], [2.669, 6.794, 21.334], [3.138, 13.909, 21.342], [1.966, 11.363, 21.285], [0.841, 8.844, 21.35], [1.283, 15.92, 21.334], [0.136, 13.386, 21.284], [-1.015, 10.869, 21.291], [-0.551, 17.946, 21.329], [-1.731, 15.414, 21.327], [-2.855, 12.873, 21.354], [-2.413, 19.93, 21.332], [-3.557, 17.437, 21.364], [-4.704, 14.884, 21.319], [3.479, 11.612, 23.553], [2.325, 9.084, 23.553], [4.634, 14.14, 23.553], [1.633, 13.634, 23.553], [0.478, 11.106, 23.553], [2.787, 16.162, 23.553], [-0.214, 15.656, 23.553], [-1.368, 13.128, 23.553], [-2.523, 10.601, 23.553], [-2.061, 17.678, 23.553], [-3.215, 15.15, 23.553], [-4.369, 12.623, 23.553], [-3.908, 19.7, 23.553], [-5.062, 17.172, 23.553], [-6.216, 14.645, 23.553], [4.98, 11.865, 25.776], [3.826, 9.337, 25.776], [2.671, 6.81, 25.776], [3.133, 13.887, 25.776], [1.979, 11.359, 25.776], [0.825, 8.832, 25.776], [1.286, 15.909, 25.776], [0.132, 13.381, 25.776], [-1.022, 10.854, 25.776], [-0.56, 17.931, 25.776], [-1.715, 15.403, 25.776], [-2.869, 12.876, 25.776], [-2.407, 19.953, 25.776], [-3.561, 17.425, 25.776], [-4.716, 14.898, 25.776]]}, "notes_on_the_results": {"warnings": ["The ceramic's top, from which the height is taken, is at its highest O, and 0.50 Å above the bare face's. Of the atoms in its outer 1 Å, 2 of 6 O have risen by 0.42 to 0.50 Å, 2 of 3 Si have risen by 0.35 to 0.43 Å and 2 of 6 O have sunk by 0.15 to 0.17 Å. The rest have kept their heights within 0.1 Å.", "The film lies on a reconstruction that, when bare, is 0.61 J/m² above the other. The work to part assumes that the face has time to rebuild as it's bared, and would be 1.37 J/m² if it hadn't. A film that is laid cold may stay on the lower reconstruction, where it takes 0.31 J/m² to part.", "The face's reconstructions come from short searches, so the film or the bare face may prefer yet another."], "why_null": "work_to_part_by_PET_MAD_J_per_m2 and given_back_as_sides_relax_J_per_m2 weren't calculated for the slabs that give the work to part. Values of ceramic_surface_energy_mean_of_both_faces_J_per_m2 that aren't known to be sound are left out."}, "run_times": ["search of a film's placings with PET-MAD (156 atoms): 131 s on 16 vCPUs (Intel Xeon).", "r²SCAN+rVV10 relaxation of a slab, 6 runs (60 to 156 atoms): 68 to 594 s each on 16 vCPUs (AMD EPYC).", "r²SCAN+rVV10 single point of a bare slab, 2 runs (96 atoms): 41 to 65 s each on 16 vCPUs (Intel Xeon).", "r²SCAN+rVV10 single point of a bare film in the DFT code, 2 runs (60 atoms): 87 to 189 s each on 16 vCPUs (Intel Xeon).", "r²SCAN+rVV10 single point of a joined cell, 2 runs (156 atoms): 108 to 329 s each on 16 vCPUs (Intel Xeon).", "r²SCAN+rVV10 single point of a crystal (12 atoms): 40 s on 16 vCPUs (Intel Xeon).", "HSE06 single point of a crystal (12 atoms): 16 s on 16 vCPUs (Intel Xeon).", "search of a film's placings with PET-MAD (156 atoms): 113 s on 16 vCPUs (Intel Xeon).", "r²SCAN+rVV10 relaxation of a joined cell (156 atoms): 599 s on 16 vCPUs (Intel Xeon).", "r²SCAN+rVV10 relaxation of a bare slab, 2 runs (96 atoms): 48 to 292 s each on 16 vCPUs (AMD EPYC, Intel Xeon).", "r²SCAN+rVV10 relaxation of a bare film in the DFT code, 2 runs (60 atoms): 183 to 386 s each on 16 vCPUs (Intel Xeon)."]}